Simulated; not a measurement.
{"formula": "CsHoZnTe3", "space_group": "Cmcm", "property": "relaxed structure and ground state", "method": {"name": "r²SCAN+D3", "program": "our DFT code", "in_general": "The crystal is relaxed with density functional theory in our DFT code, a plane-wave PAW code, using r²SCAN+D3, with spin. That is r²SCAN, a meta-GGA functional, with the D3(BJ) correction for dispersion forces. DFT starts from a learned potential's guess (PET-MAD or PET-OMat) where that lies near the starting structure, and from the starting structure too where the guess goes far. A few collinear magnetic orders are tried wherever a moment survives, and the relaxation keeps the starting symmetry unless such an order lowers it. All this is at 0 K, for perfectly ordered crystals, without zero-point energy, spin–orbit coupling or a Hubbard U. D3 adds an attraction between pairs of atoms, whose strength goes by their elements and their numbers of neighbours. It is used with Becke–Johnson damping and without its three-body term. D4 has one, but its pair terms differ too, since they depend on charges and have other fitted numbers. In the binding between layers, chains or molecules, that difference outweighed the triples in about half of 38 crystals that we compared. For some elements the pairs' strength can change abruptly with the number of neighbours, which put steps of up to 75 meV per atom in the energies of their measured crystals as we scaled the cells. Such steps turned up with Cr, Mn, Fe, Co, Ni, Ge, Mo, Tc, Ru, Pd, In, Sn, W, Re, Tl and Pb, though seldom with some of them.", "caveats": ["Holding 4f in the core leaves false steps in formation energy. Beyond La's own error against measurement, our sesquioxides in plain r²SCAN are bound too weakly by 0.4 eV for each Pr, 0.25 for Nd and 0.1 for Sm, and too strongly by up to 0.1 for Tb to Er and 0.2 for Tm.", "The steps are smaller in alloys. The energy above competing phases mostly cancels these steps. A frozen 4f shell overstates the lanthanides' contraction. In our r²SCAN tests against measured cells, insulators' volumes were typically 2% too large with Pr or Nd and 1 to 2% too small with Dy to Tm, against 0.5% too large with Y, La or Lu.", "Spin–orbit coupling, which is left out, may narrow this gap. In our tests on 257 tellurides, pooled over methods from PBE and r²SCAN to hybrids and G₀W₀, it took 0.2 eV off the gap in the median, and up to 0.6.", "Our PAW files hold the 4f electrons of Ho in the core, as those of a trivalent ion, so its 4f moments and levels are left out unless a method treats that shell by name."]}, "notes": ["Ho is calculated as trivalent, with its 4f electrons held in the core, so their moment and levels are left out. Its PAW file is pslibrary's, regenerated by Quantum ESPRESSO 7.5's atomic code with an added f projector that was set by agreement with VASP.", "Holding 4f in the core leaves false steps in formation energy. Beyond La's own error against measurement, our sesquioxides in plain r²SCAN are bound too weakly by 0.4 eV for each Pr, 0.25 for Nd and 0.1 for Sm, and too strongly by up to 0.1 for Tb to Er and 0.2 for Tm. Gd's and Lu's, with 4f in the valence, are 0.15 and 0.2 too weak on that scale. The steps are smaller in alloys. The energy above competing phases mostly cancels these steps. A frozen 4f shell overstates the lanthanides' contraction. In our r²SCAN tests against measured cells, insulators' volumes were typically 2% too large with Pr or Nd and 1 to 2% too small with Dy to Tm, against 0.5% too large with Y, La or Lu."], "values": {"volume_Å3_per_atom": 35.39, "density_g_per_cm3": 5.83, "formation_energy_eV_per_atom": -1.299, "band_gap_eV": 1.74, "least_direct_gap_eV": 1.74, "magnetic_order_without_4f_moments": "none"}, "structure": {"cell": {"a": 4.366, "b": 16.806, "c": 11.576}, "sites": [["Cs", "4c", 0, 0.2553, 0.25], ["Ho", "4a", 0, 0, 0], ["Zn", "4c", 0, 0.5397, 0.25], ["Te", "4c", 0, 0.9418, 0.25], ["Te", "8f", 0, 0.3781, 0.5566]], "relaxed_in": "r²SCAN+D3", "starting_structure": "a measured one from the Crystallography Open Database", "before_relaxation": {"space_group": "Cmcm", "cell": {"a": 4.376, "b": 16.721, "c": 11.582}, "sites": [["Cs", "4c", 0, 0.2555, 0.25], ["Ho", "4a", 0, 0, 0], ["Zn", "4c", 0, 0.5397, 0.25], ["Te", "4c", 0, 0.9411, 0.25], ["Te", "8f", 0, 0.3776, 0.556]]}}, "measured": ["Measured at 153 K: a = 4.376 Å, b = 16.721 Å and c = 11.582 Å (Yao et al., Inorganic Chemistry, 2004; COD 4312035). The relaxed volume is 0.2% larger. In the measured cell, the relaxed fractional coordinates put every atom within 0.02 Å of its measured place."], "notes_on_the_results": {"notes": ["Relaxed CsHoZnTe₃: space group Cmcm, 12 atoms in the primitive cell, 35.39 Å³ per atom, 5.83 g/cm³", "Neighbours: Cs has 8 Te (2 at 3.82, 4 at 3.85 and 2 at 4.11 Å). Ho has 6 Te (2 at 3.05 and 4 at 3.06 Å) [HoTe₆ octahedron]. Zn has 4 Te (2 at 2.63 and 2 at 2.73 Å) [ZnTe₄ tetrahedron, angles 106 to 117°]. Te1 has 2 Zn at 2.73 Å (106° apart), 2 Ho at 3.05 Å and 2 Cs at 3.82 Å. Te2 has 1 Zn at 2.63 Å, 2 Ho at 3.06 Å and 3 Cs (2 at 3.85 and 1 at 4.11 Å). The shortest Ho–Zn distance is 3.69 Å.", "Formation energy: −1.299 eV per atom, from bcc Cs (space group Im-3m), hcp Ho (space group P6_3/mmc, with weak ferromagnetic 5d moments in r²SCAN+D3), hcp Zn (space group P6_3/mmc) and trigonal Te (space group P3_121).", "Magnetism: no moments survive from a start with parallel spins. Ho's 4f moment is left out, since its 4f electrons are held in the core.", "Band gap (r²SCAN+D3): 1.74 eV, direct, at Γ. Spin–orbit coupling, which is left out, may narrow this gap. In our tests on 257 tellurides, pooled over methods from PBE and r²SCAN to hybrids and G₀W₀, it took 0.2 eV off the gap in the median, and up to 0.6."]}, "run_times": {"this_calculation": ["Our DFT code, r²SCAN+D3 single point (12 atoms, 24 k-points, spin-polarised): 18 s on 4 vCPUs (AMD EPYC).", "Our DFT code, r²SCAN+D3 relaxation (12 atoms, 24 k-points, 6 steps): 21 s on 4 vCPUs (AMD EPYC).", "Our DFT code, r²SCAN+D3 relaxation (12 atoms, 120 k-points, 3 steps): 8 s on 16 vCPUs (AMD EPYC).", "Our DFT code, r²SCAN+D3 single point with band energies (12 atoms, 24 k-points, bands at 48 k-points): 8 s on 16 vCPUs (AMD EPYC).", "Our DFT code, r²SCAN+D3 single point with band energies (12 atoms, 24 k-points, bands at 8 k-points): 13 s on 4 vCPUs (AMD EPYC).", "s-dftd3, D3 dispersion energies at several volumes (12 atoms): 1 s on 4 vCPUs (AMD EPYC).", "Together these used 7.8 vCPU-minutes."]}}